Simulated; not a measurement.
{"property": "XPS core-level shifts at a defect", "host": "germanium", "formula": "Ge", "space_group": "Fd-3m", "defect": "Si on a site of Ge next to an interstitial F", "symbol": "Si_Ge–F_i(-1)", "charge": -1, "series": ["Core-level shifts of Si in germanium", "Core-level shifts of F in germanium", "Core-level shifts of the host's atoms around a guest on a site of Ge next to an interstitial F in germanium"], "method": "Every value is calculated by DFT, and not measured, in the plane-wave PAW program VASP 6.6.1. The cell has 216 sites, on the measured lattice (at 298 K, doi:10.1107/S0021889875010965), with one mean-value k-point, a cutoff of 410 eV, a finer grid for the density than usual and the PAW files F, Ge_GW and Si_GW. The Ge that gets a hole has Ge_d_GW instead, whose d shell is in the valence, both with the hole and without, but not in the relaxation or the table of atoms. The start is the lowest state of this charge in an earlier search of many sites, shapes and spins, in r²SCAN and HSE06. Its relaxation is in the meta-GGA r²SCAN, as a closed shell. That state's bonds, charges and core levels are used to choose at most three atoms, within 5.5 Å of the defect. On that structure, r²SCAN, the screened hybrid HSE06 and the GGA PBEsol give each one's binding energy as the difference of two total energies (ΔSCF), without and with a whole core hole. Its electron leaves the cell, the valence electrons relax, and the atoms and the other core electrons are held. The hole has no spin, and there is no spin–orbit coupling. Such an energy holds a constant of the PAW file, so only its shift is given, from a reference in the same supercell. Our own code aligns each cell with the perfect one by its far atoms' core levels, and takes out the potential of a charged defect's images, as Kumagai and Oba's point charges (Phys. Rev. B 89, 195205) in the crystal's calculated static permittivity. Bader charges are from critic2, with the smooth valence density summed in the whole density's basins, so they can differ from all-electron ones. The warm-ups start from neutral atoms' density, which in a charged cell draws a harmless warning from VASP's mixer (BRMIX).", "definitions": "A positive shift is to a higher binding energy. It's that between two peaks of one sample, with one Fermi level, in the limit of few defects. A defect that moves the Fermi level also moves all the peaks together, which isn't counted. A charged defect's own potential is counted, with no screening by free carriers or by a nearby defect of the other sign. The initial-state part is from the Kohn–Sham core level in the ground state, and the screening part is the rest, which is negative where the electrons screen the hole better than at the reference. The final state is the one that an SCF with a closed shell reached, and there are no satellites, widths or intensities. Few atoms lie beside a dilute defect, so a shift doesn't show that its peak could be seen. A small v is a vacancy.", "lab_check": "This method missed its lab check, whose mark was a mean miss of 25%. On 36 shifts of a host's atom with one or two known bonds changed, r²SCAN's mean miss was 0.63 eV, or 56% of the measured shifts' mean size (59% in HSE06 and 52% in PBEsol). Of the 34 that were measured at 0.3 eV or more, it gave 33 the right sign and 1 almost no shift, but it gave the smaller shift of Si–H in silicon the wrong sign. All are lines of O, C, Si, Ge or As, so no metal's line was checked, and none was measured at a lone defect in a bulk crystal. They are of the same bond at a surface, at an interface or in a film, where its strain, screening and charge differ. Our shift was too large in 13 of the 14 where our defect was charged (mostly O–H), and too small in 15 of the 22 where it was neutral. On 6 shifts between two forms of a guest, mostly in heavily doped or implanted samples, r²SCAN's mean miss was 2.55 eV (89%), with every sign right. Most of that miss is from two shifts in SiO₂ between forms of opposite charge, which it made about 2.5 times too large.", "known_error": "In our tests in r²SCAN, a cell about twice as large moved 35 shifts at 16 charged defects by a mean 0.02 eV (1.5% of their mean size) and at most 0.08, and 12 shifts at 6 neutral ones by a mean 0.04 eV (6%) and at most 0.15, at a deep defect in silicon. A cutoff of 600 eV with harder PAW files for the light elements moved 20 shifts by a mean 0.01 eV (0.7%). Like atoms' core levels in the perfect cells differ by up to 0.04 eV, and mostly by under 0.01, so a shift of under 0.1 eV means little. Searching 61 defects again, with three times the random moves, found a lower state at 7 of their 183 stable charges (4%).", "notes": ["With one k-point, atoms that should be alike beside a deep defect in silicon can differ in their places and shifts, and the most shifted of them is the one given. This host's narrow gap probably gives it the same error.", "In our tests on a few gas molecules, the frozen core of this PAW file for Si made Si 2p shifts about 10% larger than all-electron ΔSCF's in PySCF with bonds to F or Cl, and about 20% with bonds to O."], "lines": [{"line": "Si 2p", "atom": "Si1", "which": "the defect's own Si", "neighbours_in_r²SCAN": "1 F at 1.79 Å and 4 Ge at 2.41 to 2.54 Å", "Bader_charge_in_r²SCAN_e": 0.97, "against": "the line of Si_Ge(0) in the same crystal", "agreement_between_methods": "The three methods agree on the sign. They span 0.03 eV, or 19% of their mean size.", "parts_in_r²SCAN_eV": {"initial_state": 0.06, "screening": 0.1}, "alignment_and_images_included_in_r²SCAN_eV": -0.13, "reference_sites_in_r²SCAN": [{"neighbours": "4 Ge at 2.41 Å", "Bader_charge_e": 0.35}]}, {"line": "F 1s", "atom": "F2", "which": "the defect's own F", "neighbours_in_r²SCAN": "1 Si at 1.79 Å", "Bader_charge_in_r²SCAN_e": -0.93, "against": "the line of F_i(-1) in the same crystal", "shift_eV": {"r²SCAN": 1.8, "HSE06": 1.82, "PBEsol": 1.71}, "agreement_between_methods": "The three methods agree on the sign. They span 0.11 eV, or 6% of their mean size.", "parts_in_r²SCAN_eV": {"initial_state": 1.43, "screening": 0.37}, "alignment_and_images_included_in_r²SCAN_eV": 0.01, "reference_sites_in_r²SCAN": [{"neighbours": "10 Ge at 2.37 to 2.86 Å", "Bader_charge_e": -0.85}]}, {"line": "Ge 2p", "atom": "Ge3", "which": "the Ge whose bonds the defect changes most, or one of several such, which is on or near a site of its own, 2.4 Å from the nearest part of the defect", "neighbours_in_r²SCAN": "1 Si at 2.41 Å, 3 Ge at 2.43 to 2.48 Å and 1 F at 2.74 Å", "Bader_charge_in_r²SCAN_e": -0.08, "against": "the line of Ge in the perfect crystal", "shift_eV": {"r²SCAN": -0.41, "HSE06": -0.41, "PBEsol": -0.37}, "agreement_between_methods": "The three methods agree on the sign. They span 0.04 eV, or 10% of their mean size.", "parts_in_r²SCAN_eV": {"initial_state": -0.4, "screening": -0.01}, "alignment_and_images_included_in_r²SCAN_eV": -0.13, "reference_sites_in_r²SCAN": [{"neighbours": "4 Ge at 2.45 Å", "Bader_charge_e": 0.0}]}], "structure_in_r²SCAN": {"shape": "One Si lies 0.35 Å from a 4-fold site of Ge, with 1 F at 1.79 Å and 4 Ge at 2.41 to 2.54 Å. One F lies between the sites, with 1 Si at 1.79 Å and 9 Ge at 2.60 to 3.01 Å. Those two atoms are 1.79 Å apart.", "largest_force_eV_per_Å": 0.04, "triplet_above_the_closed_shell_at_this_structure_and_k_point_eV": 0.7, "nearest_and_most_shifted_atoms": {"columns": "atom, x, y and z (Å from the defect's middle), Bader charge (e), and initial-state shift (eV; F 1s, Ge 2p and Si 2p) from its own site in the perfect crystal, or for one of the defect's own atoms from its reference. The initial-state shifts of Ge are rough here, with the d shell frozen, which has moved them by up to 0.6 eV, or more than their size", "rows": ["Si1 0.515 0.516 -0.515 +0.97 +0.06", "F2 -0.515 -0.516 0.515 -0.93 +1.43", "Ge3 -0.696 -0.695 -2.213 -0.08 -0.48", "Ge4 -0.696 2.214 0.696 -0.08 -0.48", "Ge5 2.214 -0.695 0.696 -0.08 -0.48", "Ge6 1.983 1.984 -1.983 -0.08 -0.46", "Ge7 -2.119 -2.119 -0.767 +0.09 -0.26", "Ge8 0.767 -2.119 2.119 +0.09 -0.26", "Ge9 -2.119 0.767 2.119 +0.09 -0.26", "Ge10 -0.691 -3.510 0.691 +0.03 -0.23", "Ge11 -3.510 -0.690 0.691 +0.03 -0.23", "Ge12 -0.691 -0.690 3.511 +0.03 -0.23", "Ge13 3.579 -2.121 -0.722 -0.01 -0.22", "Ge14 3.579 0.723 2.121 -0.01 -0.22", "Ge15 0.722 -2.120 -3.579 -0.01 -0.22", "Ge16 0.722 3.580 2.121 -0.01 -0.22", "Ge17 -3.545 -3.545 -2.134 -0.02 -0.27", "Ge18 2.134 -3.545 3.546 -0.02 -0.27", "Ge19 -3.545 2.135 3.546 -0.02 -0.27"]}, "references": {"F_i(-1)": "One F lies between the sites, with 10 Ge at 2.37 to 2.86 Å.", "Si_Ge(0)": "One Si lies on a 4-fold site of Ge, with 4 Ge at 2.41 Å."}, "primitive_cell_Å": ["0.0000 2.8289 -2.8289", "-2.8285 -2.8288 0.0000", "0.0000 2.8289 2.8289"], "supercell_matrix": [[3, 6, 3], [3, 0, 3], [3, 0, -3]], "nearest_image_Å": 17}, "run_times": ["r²SCAN relaxation in VASP, with core levels and a triplet's single point, 3 runs (216 to 217 atoms): 640 to 2,688 s each on 16 vCPUs (AMD EPYC).", "r²SCAN relaxation of the perfect cell in VASP, with core levels (216 atoms): 403 s on 16 vCPUs (AMD EPYC).", "r²SCAN single point in VASP, and its Bader charges in critic2, 4 runs (216 to 217 atoms): 710 to 1,195 s each on 16 vCPUs (AMD EPYC).", "r²SCAN single points without a core hole and with each, in VASP, from a semilocal warm-up, 5 runs (216 to 217 atoms): 1,184 to 1,684 s each on 16 vCPUs (AMD EPYC).", "HSE06 single point without a core hole, in VASP, from a semilocal warm-up, 6 runs (216 to 217 atoms): 1,335 to 3,320 s each on 16 vCPUs (AMD EPYC, Intel Xeon).", "HSE06 single point with a core hole, in VASP, from a semilocal warm-up, 6 runs (216 to 217 atoms): 1,423 to 3,308 s each on 16 vCPUs (AMD EPYC).", "PBEsol single points without a core hole and with each, in VASP, from a semilocal warm-up, 5 runs (216 to 217 atoms): 281 to 1,303 s each on 16 vCPUs (AMD EPYC).", "PBEsol single point without a core hole, in VASP, from a semilocal warm-up (216 atoms): 180 s on 16 vCPUs (AMD EPYC)."]}